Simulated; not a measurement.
{"formula": "NiPd8Cu2", "space_group": "C2/m", "property": "magnetocrystalline anisotropy and orbital moments", "method": {"name": "r²SCAN with spin–orbit coupling, in the projected form, by second variation, summed by tetrahedra", "program": "dft", "known_error": "On 20 ferromagnetic metals in our tests, given their measured structures and orders, it had the measured easy direction for 16 and the anisotropy constant within a factor of two for 10, but another order can reverse its sign. r²SCAN has no unique form for spins that can tilt. On 60 random magnets with small cells, in the DFT code but with smearing, older PAW data and coarser k-meshes, the spin–orbit part in its multicollinear form, which we trust less, differed from the projected form's by a median of 21%, and had the other sign for 6. In the projected form, second variation came within 10% of self-consistent runs for 56 of the 58 of those that had both."}, "notes": ["The anisotropy field is 2K/M, the magnetic hardness is √(K/μ₀M²), and the bound on the energy product is for a coercivity as large as that field.", "The anisotropy is for 0 K, and includes the dipolar energy. We haven't tested the orbital moments against measurements.", "An element's sites are numbered as they come in the structure.", "The remaining notes are on the crystal's structure and ground state.", "r²SCAN can give a metal moments that are too large, or that the real one lacks, and can choose the wrong order."], "structure": {"cell": {"a": 13.721, "b": 3.872, "c": 6.079, "beta": 106.43}, "sites": [["Ni", "2a", 0, 0, 0], ["Pd", "4i", 0.0945, 0, 0.4505], ["Pd", "4i", 0.1812, 0, 0.9127], ["Pd", "4i", 0.361, 0, 0.8102], ["Pd", "4i", 0.4539, 0, 0.2684], ["Cu", "4i", 0.2733, 0, 0.3641]], "relaxed_in": "r²SCAN", "starting_structure": "a calculated one from the Alexandria database"}, "values": {"anisotropy_constant_MJ_per_m3": 0.42, "anisotropy_energy_meV_per_magnetic_atom": 0.4, "easy_axis": "[0.49 0 1]", "hard_axis": "[−0.37 0 1]", "direction_is_clear_of_the_k_point_error": true, "anisotropy_field_T": 4.5, "magnetic_hardness_parameter": 3.09, "bound_on_the_energy_product_kJ_per_m3": 11, "spin_magnetisation_T": 0.23, "orbital_moments_μB": {"spins along [0.49 0 1]": {"Ni": 0.082, "Pd1": 0.025, "Pd2": 0.025, "Pd3": 0.031, "Pd4": 0.028, "Cu": 0.003}, "spins along b": {"Ni": 0.075, "Pd1": 0.024, "Pd2": 0.021, "Pd3": 0.029, "Pd4": 0.028, "Cu": 0.003}}}, "ground_state": {"method": "r²SCAN", "program": "dft", "energy_above_hull_meV_per_atom": 19, "magnetic_order": "ferromagnetic"}, "notes_on_the_results": {"notes": ["Spin–orbit coupling is added to the collinear state by second variation. In r²SCAN the spin moments within atomic spheres are Ni 1.29, Pd1 0.22, Pd2 0.22, Pd3 0.25, Pd4 0.25, Cu 0.04 μB.", "The easiest direction is [0.49 0 1]. Spins along b cost 0.40 meV per magnetic atom more, and along [−0.37 0 1], the hardest, 0.45. The barrier between the first two is K = 0.42 MJ/m³, to within about 0.06 from the k-points and how they are summed.", "In meV per magnetic atom, the energy along b less that along [0.49 0 1] is made of +0.294 from spin–orbit coupling in second variation with smearing, +0.115 from removing the smearing and −0.004 from the dipolar fields between the atoms (without a sample's shape). Half the change in each element's spin–orbit energy is Ni +0.065, Pd +0.229, Cu −0.006. That splits what two elements cause together equally between them, and would add up to the first part if second order were exact.", "Orbital moments are means over a site's atoms, projected on orthogonalised (Löwdin) atomic orbitals, in second variation, and positive where parallel to the atom's spin.", "The dipolar part is summed over the spin density of the run without spin–orbit coupling. It leaves out each atom's field on itself, taking an atom to be all the points that lie nearest to it.", "In its projected form, r²SCAN sees the spin density only along the direction that is being tested, so a tilt of the spins away from that direction has no exchange field.", "The finest k-mesh has 7,290 points. The directions' energies are summed on it by tetrahedra, which have no smearing but converge more slowly with the k-mesh. The density, the spin and orbital moments and the elements' shares have a Gaussian smearing of 0.1 eV. The PAW data and the cutoff, of 528 eV, are the defaults of the DFT code."]}, "run_times": {"this_property": ["r²SCAN single point (11 atoms, 270 k-points, spin-polarised): 52 s on 8 vCPUs (Intel Xeon).", "NumPy and SciPy, dipolar sum over the spin density: 5 s on 8 vCPUs (Intel Xeon).", "r²SCAN single point with force-theorem magnetic anisotropy, continued from the converged state, 2 runs (11 atoms, 270 k-points, spin-polarised): 7.1 min (2,160-point k-mesh for the non-self-consistent bands) and 16 min (7,290-point k-mesh for the non-self-consistent bands) on 8 vCPUs (Intel Xeon).", "Together these used 3.2 vCPU-hours."]}}